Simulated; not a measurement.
{"formula": "Ba2SrIn2", "space_group": "P4/mbm", "property": "magnetic ground state among collinear orders", "method": {"name": "r²SCAN", "program": "dft", "known_error": "On metals with no moment on V to Ni or in an f shell in our tests, it told rightly whether a magnet has a net moment or is an antiferromagnet in 4 of 7, gave moments to 7 of 18 that have no magnetic order, and made weak magnets' moments several times too large. Its competing phases and elements may have used any of our builds. Put on one zero, their energies agreed within 0.13 meV per atom in nine of ten, but about one magnetic run in fifty ended in another state."}, "notes": ["The moments are spins alone, and a site's is that within a sphere whose radius is about 0.4 of its atom's shortest bond."], "caution": "Some of these results are doubtful; see the notes after them.", "structure": {"cell": {"a": 9.065, "c": 5.299}, "sites": [["Ba", "4g", 0.1724, 0.6724, 0], ["Sr", "2b", 0, 0, 0.5], ["In", "4h", 0.3854, 0.8854, 0.5]], "relaxed_in": "r²SCAN", "starting_structure": "a calculated one from the Alexandria database"}, "values": {"magnetic_order": "ferrimagnetic", "kind_of_order_is_decided_in_this_method": false, "net_moment_μB_per_formula_unit": 0.19, "magnetisation_T": 0.01, "site_moments_μB": {"Sr": [0.06, -0.01], "In": [0.14, -0.14]}, "spin_polarisation_at_fermi_level_percent": -13, "list_of_orders": [{"order": "parallel spins (0.1 μB on In)", "energy_meV_per_magnetic_atom": -13.0}, {"order": "spins opposed in all of the In–In pairs at 2.94 Å and all at 7.29 Å", "energy_meV_per_magnetic_atom": -10.8}, {"order": "parallel spins (no moment on In)", "energy_meV_per_magnetic_atom": 0}]}, "ground_state": {"method": "r²SCAN", "program": "dft", "energy_above_hull_meV_per_atom": 60}, "notes_on_the_results": {"notes": ["By their coarse meshes of k-points, the list's energies can be several meV off.", "The polarisation is averaged over about 0.1 eV, and is negative since it favours the minority spin.", "The crystal's relaxation moved far from the starting structure.", "Another structure of this formula, one from Alexandria in space group C2/m, lies 39 meV per atom below the crystal.", "The magnetic order is undecided, since a rougher run with opposed spins, which are slight within the atomic spheres, ended near or below parallel spins and wasn't followed up. The values are for the lowest of the other states. Spins are opposed in all of the In–In pairs at 2.94 Å. DFT often gives a metal weak moments that the real one lacks, so this one's may not be real.", "This is the lowest state, but for one that is told of below, found from 18 collinear starts. The list's distances and energies, per In, are from rougher runs with fewer k-points, on one structure close to the final one. With the two compared states relaxed and with the full k-points, the best other state whose large spins aren't parallel lies 11.6 meV per In higher. One rougher run, whose opposed spins are slight within the atomic spheres, ended 7.9 meV per In below parallel spins, and isn't counted among the other states. So parallel spins may lead by less or not at all.", "In its magnetic order, a distortion shifts atoms by up to 0.03 Å, which is averaged out in the structure that is given."]}}